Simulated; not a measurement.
{"formula": "Rb2CuTaSe4", "space_group": "Fddd", "property": "point defect", "of": {"defect": "Cu on Rb's site"}, "method": {"name": "r²SCAN+rVV10 supercell at one k-point, searched from several starting structures in PBEsol, corrected for its size, and set against HSE06's band edges", "program": "VASP 6.6.1, with our DFT code for the band edges and the permittivity, and pydefect 0.10.1 for the correction"}, "notes": ["Charges from +2 to −2 were calculated, in a supercell of 48 atoms whose images lie 11.0 Å apart. There, at one mean-value k-point, away from Γ, VASP relaxed 18 defect structures with PBEsol, and then, with r²SCAN+rVV10, the best at each charge that the defect held. A relaxation stops, often at its first step in the second functional, once it is predicted to gain under 4 meV more in the first or 8 meV in the second, and that gain is counted. One that runs out of steps may have up to 50 meV left. The size correction (after Kumagai and Oba) uses a static permittivity of 6.3 to 7.5 by axis.", "The remaining notes are on the crystal's structure and ground state.", "r²SCAN+rVV10 puts Cu's and Ag's filled d levels too high, so such a compound's gap is typically 0.6 to 1.1 eV too narrow, and can close."], "caution": "Some of these results are doubtful; see the notes after them.", "values": {"stable_charges": null, "transition_levels": null, "formation_energy_with_fermi_level_at_valence_band_top_eV": null, "formation_energy_with_fermi_level_in_mid_gap_eV": null}, "structure": {"origin_choice": 2, "cell": {"a": 5.737, "b": 13.816, "c": 24.436}, "sites": [["Rb", "16g", 0.125, 0.125, 0.4457], ["Cu", "8a", 0.125, 0.125, 0.125], ["Ta", "8b", 0.125, 0.125, 0.625], ["Se", "32h", 0.1198, 0.2747, 0.9314]], "relaxed_in": "r²SCAN+rVV10", "starting_structure": "a measured one from the Crystallography Open Database"}, "ground_state": {"method": "r²SCAN+rVV10", "program": "our DFT code", "energy_above_hull_meV_per_atom": 0, "magnetic_order": "none"}, "notes_on_the_results": {"notes": ["The band edges are HSE06's, by our DFT code, 2.9 eV apart. Aligned by the mean electrostatic potential, HSE06's valence-band top lies 0.42 eV below r²SCAN+rVV10's, and its conduction-band bottom 0.24 eV above r²SCAN+rVV10's, whose gap is 2.24 eV with the supercell's settings. These values leave out spin–orbit coupling, which narrows the ground state's gap by 0.04 eV. Unless it is said below, a deep level stays put while those edges move, so its depth changes by that edge's shift.", "The defect's levels aren't settled, since at a charge of +2 the whole cell rearranged.", "The study goes on without counting those runs of the defect, so none of the numbers below is settled. As the Fermi level rises through the gap, the defect's charge goes from +1 to 0. (+1/0) lies 0.21 eV above the valence-band top and 2.70 eV below the conduction-band bottom: its hole traps itself on a single Cu (one with 4 Se neighbours). That comes from the closed shell's own orbital, counted from the band edge, which avoids the self-interaction that spreads such a carrier. This level moves with that edge, so HSE06's shift is no part of its depth. In our tests a carrier that spreads this far over its neighbours came out 0.2 to 0.3 eV too deep in a cell of the usual size. This study doesn't try the perfect crystal, which may trap a hole as deeply by itself.", "At a charge of 0, it has 3 Se at 2.38 Å, 1 Cu at 2.55 Å and 1 Ta at 3.51 Å, where Rb had 8 Se at 3.53 to 3.73 Å, 2 Cu at 4.12 Å and 2 Ta at 4.12 Å (of which 1 Cu is now 6.64 Å away, 1 Ta is now 6.74 Å away and 6 Se are now 4.09 to 6.40 Å away), and lies 3.0 Å off the site. At a charge of +1 the defect has the trapped hole. 45% of its orbital is on one Cu, with 40% in all on four Se nearby. The Cu's 4 bonds to Se, of 2.43 to 2.46 Å, shorten by between 0.03 and 0.05 Å.", "Formation energy, not settled: 1.46 eV with the Fermi level in mid-gap (1.25 eV at the valence-band top and 1.46 eV at the conduction-band bottom), under the conditions of growth that favour the defect most, with chemical potentials, counted from the elements at 0 K, of 0.00 eV for Cu and −2.08 eV for Rb, in equilibrium with solid RbCu₂TaSe₄ from the Materials Project. Under the conditions that favour it least, it costs 0.20 eV more.", "At a charge of +1 the defect can capture an electron from the conduction-band bottom, which frees 2.70 eV. Its luminescence isn't settled, since its levels aren't, so these numbers are only for information. The atoms then move, by 4.7 amu^½ Å in mass-weighted distance, and give 0.31 eV to phonons, so the emission peaks at 2.39 eV. Of that relaxation, 0.13 eV is the correction for the cell's size, mostly for the ions' polarisation beyond it. The motion and its forces are only those within the cell. By the forces that set off that motion, the phonons' mean energy is 18 meV, and so the Huang–Rhys factor is 17. That makes the band 0.17 eV wide at half its height in the cold, and 0.30 eV at 300 K. The two states' parabolas cross 4.6 eV up, which is the classical barrier to capture without light. Any error in HSE06's gap passes into these energies.", "At a charge of +2 and 0 at least one starting structure didn't settle, or rearranged the whole cell, and is left out. Where Cu has a partly filled d or f shell, its levels are less sure, since r²SCAN misplaces such a shell.", "These further numbers aren't settled. A state at a charge of +2 isn't counted, since the whole cell rearranged. If it is counted, then by r²SCAN+rVV10's own states, at +2, +1, 0, −1 and −2, without the trapped one, the uncounted state at a charge of +2 misses being stable by 0.10 eV. A carrier in a wide orbital is counted from its band edge there, and moves with it from r²SCAN to HSE06. The energy of so spread a hole depends on the cell. At its one k-point, the perfect crystal's highest filled level lies 0.14 eV below the valence-band top.", "At a charge of 0 it has moved so far that it is really an interstitial beside a vacancy. An electron that might trap itself beside it wasn't sought. Only the nearest neighbours are listed, so longer bonds may be left out."], "on_the_method": {"known_error": "This sort of defect wasn't checked systematically, but donors' levels deeper than 0.1 eV were 0.4 eV from measured ones on average, and anion vacancies' 0.6 eV; formation energies were 0.5 eV off for Schottky and Frenkel pairs, nearly all in halides, and a like calculation of neutral oxygen vacancies was 0.8 eV off."}}, "run_times": {"this_property": ["Our DFT code, r²SCAN single point, 2 runs (16 atoms): 17 s (20 k-points) and 29 s (80 k-points) on 4 vCPUs (AMD EPYC).", "Our DFT code, r²SCAN single point with band energies, 2 runs (16 atoms, 20 k-points): 12 s (bands at 27 k-points) and 17 s (bands at 64 k-points) on 16 vCPUs (AMD EPYC).", "Our DFT code, HSE06 single point with band energies (16 atoms, 24 k-points, bands at 4 k-points): 3.4 min on 16 vCPUs (Intel Xeon).", "Our DFT code, r²SCAN single point with band energies (16 atoms, 75 k-points, bands at 4 k-points): 32 s on 4 vCPUs (Intel Xeon).", "Our DFT code, r²SCAN DFPT Γ-point phonons, permittivity and Born charges with their ground state (16 atoms, 40 k-points, further k-points of its own for the field's response): 76 s on 16 vCPUs (Intel Xeon).", "pydefect, finite-size charge corrections, 30 runs: 2 to 4 s each on 4 vCPUs, summing to 87 s.", "Its runs, timed or not, include those on the perfect crystal, and any on an element, but not those behind its hull of competing phases."]}}